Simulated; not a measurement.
{"formula": "C16H10AgClN2O4", "space_group": "Pc", "property": "relaxed structure and formation energy", "method": {"name": "r²SCAN+rVV10", "program": "dft", "known_error": "On molecular and organic crystals with hydrogen in our tests, none with a Hubbard U, it put 14 formation energies 0.1 eV per atom below their measured enthalpies, and made volumes 5% too small, on average. Its competing phases and elements may have used any of our builds. Put on one zero, their energies agreed within 0.13 meV per atom in nine of ten, but about one magnetic run in fifty ended in another state."}, "notes": ["The hull is built from a list of measured and predicted phases of these elements, in the same method. Most of those were relaxed by a learned potential and then loosely by DFT, which in a few left the potential's cell as it was.", "In our tests the cohesive energies of 22 transition metals missed by 0.4 eV per atom on average, and a compound carries its elements' errors in proportion.", "The formation energy leaves out zero-point energy, which matters with so much hydrogen.", "An organic compound can lie far above the hull and still keep, since its bonds change only over high barriers.", "The groups are judged by their atoms' distances, and leave out bonds to metals.", "A label such as C1 counts that element's sites, in the structure's order.", "The formation energy is relative to fcc Ag, graphite, O₂ molecules, N₂ molecules, H₂ molecules and Cl₂ molecules.", "Our list of phases has no other structure of this formula, so none was compared.", "r²SCAN+rVV10 puts Cu's and Ag's filled d levels too high, so such a compound's gap is typically 0.6 to 1.1 eV too narrow, and can close."], "caution": "Some of these results are doubtful; see the notes after them.", "structure": {"cell": {"a": 10.566, "b": 5.348, "c": 13.404, "beta": 114.4}, "sites": [["Ag", "2a", -0.0028, 0.2005, -0.004], ["C", "2a", 0.083, 0.1431, 0.2394], ["C", "2a", 0.0957, 0.0141, 0.3331], ["C", "2a", 0.4632, 0.0365, 0.885], ["C", "2a", 0.4906, 0.1494, 0.4627], ["C", "2a", 0.5528, 0.4587, 0.1302], ["C", "2a", 0.5645, 0.2139, 0.8942], ["C", "2a", 0.5822, 0.2785, 0.2103], ["C", "2a", 0.6215, 0.1685, 0.5514], ["C", "2a", 0.6503, 0.3564, 0.6367], ["C", "2a", 0.6942, 0.1968, 0.9796], ["C", "2a", 0.7122, 0.2739, 0.2991], ["C", "2a", 0.7261, -0.0033, 0.557], ["C", "2a", 0.7795, 0.3557, 0.7293], ["C", "2a", 0.8098, 0.454, 0.3081], ["C", "2a", 0.8611, 0.0099, 0.648], ["C", "2a", 0.8813, 0.1663, 0.7383], ["O", "2a", 0.0567, 0.3464, 0.5822], ["O", "2a", 0.2142, 0.4564, 0.5055], ["O", "2a", 0.238, 0.0663, 0.5968], ["O", "2a", 0.2907, 0.4434, 0.6989], ["N", "2a", 0.9665, 0.1327, 0.1484], ["N", "2a", 0.9961, 0.139, 0.8325], ["H", "2a", 0.1669, 0.258, 0.2382], ["H", "2a", 0.1866, 0.034, 0.4095], ["H", "2a", 0.3624, 0.0485, 0.8167], ["H", "2a", 0.4091, 0.2802, 0.4554], ["H", "2a", 0.4526, 0.4534, 0.0614], ["H", "2a", 0.5044, 0.139, 0.2028], ["H", "2a", 0.5403, 0.3646, 0.8353], ["H", "2a", 0.737, 0.1279, 0.3603], ["H", "2a", 0.771, 0.3405, 0.9894], ["H", "2a", 0.9123, 0.443, 0.3749], ["Cl", "2a", 0.2015, 0.3289, 0.5966]], "relaxed_in": "r²SCAN+rVV10", "before_relaxation": {"source": "a measured one from the Crystallography Open Database", "space_group": "Pc", "cell": {"a": 10.668, "b": 5.575, "c": 13.601, "beta": 114.71}, "sites": [["Ag", "2a", 0, 0.1947, 0], ["C", "2a", 0.0753, 0.146, 0.241], ["C", "2a", 0.0867, 0.029, 0.3333], ["C", "2a", 0.4692, 0.023, 0.8863], ["C", "2a", 0.4976, 0.154, 0.4625], ["C", "2a", 0.5568, 0.475, 0.1293], ["C", "2a", 0.568, 0.19, 0.8944], ["C", "2a", 0.5878, 0.302, 0.2086], ["C", "2a", 0.6254, 0.171, 0.5505], ["C", "2a", 0.6544, 0.346, 0.6364], ["C", "2a", 0.6947, 0.183, 0.9798], ["C", "2a", 0.7103, 0.305, 0.2953], ["C", "2a", 0.7279, 0.005, 0.558], ["C", "2a", 0.7786, 0.341, 0.7277], ["C", "2a", 0.808, 0.485, 0.3068], ["C", "2a", 0.8597, 0.005, 0.6496], ["C", "2a", 0.8808, 0.154, 0.7387], ["O", "2a", 0.0441, 0.314, 0.5653], ["O", "2a", 0.213, 0.491, 0.5294], ["O", "2a", 0.2415, 0.103, 0.598], ["O", "2a", 0.2532, 0.411, 0.7073], ["N", "2a", 0.9622, 0.135, 0.1519], ["N", "2a", 0.9924, 0.123, 0.8353], ["H", "2a", 0.1505, 0.24, 0.2432], ["H", "2a", 0.1652, 0.058, 0.3993], ["H", "2a", 0.3814, 0.029, 0.8273], ["H", "2a", 0.4279, 0.267, 0.4551], ["H", "2a", 0.4701, 0.474, 0.0681], ["H", "2a", 0.5192, 0.185, 0.1997], ["H", "2a", 0.5472, 0.309, 0.8402], ["H", "2a", 0.7265, 0.187, 0.3493], ["H", "2a", 0.761, 0.304, 0.9871], ["H", "2a", 0.8976, 0.479, 0.3643], ["Cl", "2a", 0.1927, 0.3351, 0.6037]]}}, "values": {"formation_energy_eV_per_atom": 0.003, "energy_above_hull_meV_per_atom": 489, "cohesive_energy_eV_per_atom": 5.06, "band_gap_eV": 2.08, "gap_is_direct": false, "least_direct_gap_eV": 2.1, "density_g_per_cm3": 2.11, "volume_Å3_per_atom": 10.14, "magnetic_order": "none", "covalent_groups_of_non_metals_per_formula_unit": {"C16H10N2": 1, "ClO4": 1}, "dimensions_of_bonding": 1, "is_polar": true, "nearest_neighbours_Å": {"C–H": 1.08, "C–N": 1.33, "C–C": 1.38, "O–Cl": 1.44, "Ag–N": 2.21}, "neighbours": {"Ag": "2 N at 2.21 and 2.23 Å (160° apart) and 3 O (1 at 2.65, 1 at 2.74 and 1 at 2.90 Å) [1 more O at 3.11 Å]", "C1 and C2": "1 H at 1.08 Å, 1 N at 1.33 Å and 1 C at 1.39 Å (N–C–C 121°)", "C3, C4, C5, C6, C7, C10, C11 and C14": "1 H at 1.08 to 1.09 Å and 2 C at 1.38 to 1.41 Å (C–C–C 119 to 121°)", "C8, C9, C12 and C13": "3 C at 1.40 to 1.46 Å", "C15 and C16": "1 N at 1.35 Å and 2 C at 1.41 to 1.45 Å", "O1, O2 and O3": "1 Cl at 1.45 to 1.46 Å and 1 Ag at 2.65 to 2.90 Å (Cl–O–Ag 89 to 108°)", "O4": "1 Cl at 1.44 Å", "N1 and N2": "2 C at 1.33 to 1.35 Å (118 to 119° apart) and 1 Ag at 2.21 to 2.23 Å", "H1, H2, H3, H4, H5, H6, H7, H8, H9 and H10": "1 C at 1.08 to 1.09 Å", "Cl": "4 O (1 at 1.44, 1 at 1.45 and 2 at 1.46 Å)"}, "shortest_distances_of_other_pairs_Å": {"Ag–C": 3.01, "Ag–Cl": 3.23}, "lowest_mixture_of_other_formulas": [{"formula": "C", "share_of_atoms": 0.434}, {"formula": "NH4HCO3", "space_group": "Pccn", "share_of_atoms": 0.294, "formation_energy_eV_per_atom": -0.965, "structure_is_from": "the Materials Project"}, {"formula": "NH4Cl", "space_group": "P-43m", "share_of_atoms": 0.176, "formation_energy_eV_per_atom": -0.706, "structure_is_from": "the Materials Project"}, {"formula": "H2O", "space_group": "R-3", "share_of_atoms": 0.044, "formation_energy_eV_per_atom": -1.067, "structure_is_from": "the Materials Project"}, {"formula": "Ag", "share_of_atoms": 0.029}, {"formula": "CO2", "space_group": "Pa-3", "share_of_atoms": 0.022, "formation_energy_eV_per_atom": -1.384, "structure_is_from": "the Materials Project"}], "energy_above_that_mixture_meV_per_atom": 489}, "measured": ["Measured at 293 K: a = 10.668 Å, b = 5.575 Å, c = 13.601 Å and β = 114.71° (Haftbaradaran et al., Dalton Transactions, 2003; COD 7012887). The relaxed volume is 6.1% smaller. In the measured cell, the relaxed fractional coordinates put the farthest atom 0.48 Å from its measured place. One Cl atom's 4 nearest O in the measured crystal lie at a mean of 1.41 Å, and in the relaxed one the same atoms lie at a mean of 1.45 Å. Either the calculation or the measurement may be at fault, since published coordinates are often much less sure than the cell."], "notes_on_the_results": {"notes": ["DFT reaches this structure both by itself and after a learned potential has taken the relaxation's first steps. No distortion of lower symmetry was looked for, except any that an order of spins or orbitals brings, so the crystal may be unstable against one.", "The crystal's relaxation moved far from the starting structure.", "Its volume ends 6% smaller than in the measured structure from which it began. The calculation leaves out thermal and zero-point expansion.", "Through its 3 O and 2 N, Ag shares an edge with 1 Cl, and a corner with 1 Cl. Through its 4 O, Cl shares an edge with 1 Ag, and a corner with 1 Ag. That count leaves out C.", "The strongest bonds, judged by their lengths, form chains, and the shortest contact between those is O–H at 2.35 Å. Between atoms other than H it is Ag–O at 2.74 Å.", "No moments survive from a start with parallel spins.", "The band gap is indirect, from a point near k = (0.5, 0.19, 0) to Γ. The least direct gap lies at Γ. Here k is in the reciprocal axes of the conventional cell."]}, "run_times": {"relaxation_and_ground_state": ["The learned potential PET-MAD, first guess at the structure, which DFT may not use (68 atoms): 48 s on 4 vCPUs (AMD EPYC).", "r²SCAN+rVV10 single point, 2 runs (68 atoms, 12 k-points, spin-polarised): 25 to 27 s each on 16 vCPUs (AMD EPYC).", "r²SCAN+rVV10 relaxation, 4 runs (68 atoms): from 17 s (18 k-points, 2 steps) to 55 s (12 k-points, 10 steps) on 16 vCPUs (AMD EPYC), summing to 2.6 min.", "r²SCAN+rVV10 single point with band energies, 2 runs (68 atoms, 18 k-points): 24 s (bands at 15 k-points) and 45 s (bands at 62 k-points) on 16 vCPUs (AMD EPYC).", "Together these used 78 vCPU-minutes."]}}